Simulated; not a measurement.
{"formula": "Nb4AuC2As", "space_group": "P-6m2", "property": "electric field gradients and quadrupole couplings", "method": {"name": "r²SCAN", "program": "dft", "known_error": "These runs use's own PAW data, which differ from the ground state's."}, "notes": ["The gradients are for atoms at rest. Vzz is the tensor's principal value of largest size. A coupling is the size of eQVzz/h, for the isotope's tabulated quadrupole moment Q (Stone, IAEA, INDC(NDS)-0833, 2021). A site's number counts its element's sites in the structure's order.", "Spin–orbit coupling is left out, which can move the gradients at and beside Au. In our tests it moved some heavy elements' by next to nothing, and Bi's in Bi₂Se₃ by over half.", "At Nb1, Nb2, C and As, a coarser mesh of k-points may change the gradient by up to a quarter, or by 0.04 × 10²¹ V/m² where it is small."], "values": {"sites": {"Nb1": {"Vzz_1e21_V_per_m2": 0.37, "asymmetry": 0.0, "isotope": "93Nb", "quadrupole_coupling_size_MHz": 2.88, "highest_NQR_line_MHz": 0.48}, "Nb2": {"Vzz_1e21_V_per_m2": 2.72, "asymmetry": 0.0, "isotope": "93Nb", "quadrupole_coupling_size_MHz": 21.1, "highest_NQR_line_MHz": 3.51}, "Au": {"Vzz_1e21_V_per_m2": -32.7, "asymmetry": 0.0, "Vzz_axis": "along c", "isotope": "197Au", "quadrupole_coupling_size_MHz": 433, "highest_NQR_line_MHz": 216}, "C": {"Vzz_1e21_V_per_m2": 0.09, "asymmetry": 0.0}, "As": {"Vzz_1e21_V_per_m2": -4.12, "asymmetry": 0.0, "isotope": "75As", "quadrupole_coupling_size_MHz": 31.0, "highest_NQR_line_MHz": 15.5}}}, "structure": {"cell": {"a": 3.276, "c": 12.66}, "sites": [["Nb", "2g", 0, 0, 0.3534], ["Nb", "2h", "1/3", "2/3", 0.1728], ["Au", "1a", 0, 0, 0], ["C", "2i", "2/3", "1/3", 0.259], ["As", "1d", "1/3", "2/3", 0.5]], "relaxed_in": "r²SCAN", "starting_structure": "a calculated one from the Open Quantum Materials Database"}, "ground_state": {"method": "r²SCAN", "program": "dft", "energy_above_hull_meV_per_atom": 16, "magnetic_order": "none"}, "notes_on_the_results": {"notes": ["By Löwdin's projections in the DFT code, Au's d orbitals hold 9.56 electrons, and dxy + dx²−y² − (dxz + dyz)/2 − dz² is +0.08, with z along the axis of Vzz. These counts move charge from anions to cations, so they compare only between sites with like neighbours, and to about 0.03 electron. A positive imbalance makes Vzz more positive, but uneven p orbitals, which aren't counted, often outweigh it.", "The gradient at Au is less sure than the known error says. Those of linear gold(I) were 11 to 38% too small, and those of square-planar gold(III) up to 1.9 mm/s off, most of all where the measured one is near zero."]}, "run_times": {"this_property": ["r²SCAN single point with electric field gradients (8 atoms, 4,375 k-points): 48 s on 4 vCPUs (Intel Xeon).", "r²SCAN single point with electric field gradients on a coarser k-mesh as a check (8 atoms, 1,805 k-points): 22 s on 4 vCPUs (Intel Xeon).", "r²SCAN single point (8 atoms, 900 k-points): 30 s on 4 vCPUs (AMD EPYC).", "Together these used 6.7 vCPU-minutes."]}}